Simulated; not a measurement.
{"formula": "Fe2Ni3Pt2", "space_group": "C2/m", "property": "electric field gradients and quadrupole couplings", "method": {"name": "r²SCAN", "program": "our DFT code", "known_error": "These runs use our DFT code's usual PAW data, as the ground state did."}, "notes": ["The gradients are for atoms at rest. Vzz is the tensor's principal value of largest size. A coupling is the size of eQVzz/h, for the isotope's tabulated quadrupole moment Q (Stone, IAEA, INDC(NDS)-0833, 2021). A site's number counts its element's sites in the structure's order.", "Spin–orbit coupling is left out, which can move the gradients at and beside Pt. In our tests it moved some heavy elements' by next to nothing, and Bi's in Bi₂Se₃ by over half.", "We haven't compared a gradient at Pt with measurement, so the known error doesn't cover it.", "The gradients are those of the magnetic state, whose order, uneven filling of the orbitals or slight distortion can give a site a gradient or an asymmetry that the structure's symmetry forbids. Where it makes a site's atoms differ, the largest is given. An NQR line leaves out the hyperfine field of that order, which would split it.", "The remaining notes are on the crystal's structure and ground state.", "r²SCAN puts the magnetic metals Cr, Fe and Co too low in energy beside many of their compounds, so one that has been made can seem unstable, most of all where that element is among its competing phases.", "r²SCAN can give a metal moments that are too large, or that the real one lacks, and can choose the wrong order."], "caution": "Some of these results are doubtful; see the notes after them.", "values": {"sites": {"Fe": {"Vzz_1e21_V_per_m2": -2.21, "asymmetry": 0.62}, "Ni1": {"Vzz_1e21_V_per_m2": -2.85, "asymmetry": 0.14, "isotope": "61Ni", "quadrupole_coupling_size_MHz": 11.2, "highest_NQR_line_MHz": 5.6}, "Ni2": {"Vzz_1e21_V_per_m2": 1.11, "asymmetry": 0.06, "isotope": "61Ni", "quadrupole_coupling_size_MHz": 4.34, "highest_NQR_line_MHz": 2.17}, "Pt": {"Vzz_1e21_V_per_m2": 2.38, "asymmetry": 0.79, "Vzz_axis": "along b"}}}, "structure": {"cell": {"a": 8.304, "b": 3.643, "c": 5.831, "beta": 97.46}, "sites": [["Fe", "4i", 0.1418, 0, 0.4157], ["Ni", "2a", 0, 0, 0], ["Ni", "4i", 0.2894, 0, 0.8578], ["Pt", "4i", 0.4241, 0, 0.2785]], "relaxed_in": "r²SCAN", "starting_structure": "a calculated one from the Alexandria database"}, "ground_state": {"method": "r²SCAN", "program": "our DFT code", "energy_above_hull_meV_per_atom": 76, "magnetic_order": "ferromagnetic"}, "notes_on_the_results": {"notes": ["By Löwdin's projections in our DFT code, Pt's d orbitals hold 9.07 electrons, and dxy + dx²−y² − (dxz + dyz)/2 − dz² is −0.02, with z along the axis of Vzz. These counts move charge from anions to cations, so they compare only between sites with like neighbours, and to about 0.03 electron. A positive imbalance makes Vzz more positive, but uneven p orbitals, which aren't counted, often outweigh it.", "The gradient at Pt is what is left of large parts that cancel.", "The gradient at Ni1 and Ni2 is less sure than the known error says. In our repeats of gradients over 0.3 × 10²¹ V/m² that passed our other checks, our DFT code's and VASP's sizes differed by over a quarter at 17 of 48 sites of Ni, against 4% of the sites of most other elements.", "At Fe, Ni1 and Ni2, a coarser mesh of k-points may change the gradient by up to a quarter, or by 0.04 × 10²¹ V/m² where it is small."]}, "run_times": {"this_property": ["Our DFT code, r²SCAN single point with electric field gradients (7 atoms, 4,608 k-points, spin-polarised): 4.9 min on 16 vCPUs (Intel Xeon).", "Our DFT code, r²SCAN single point with electric field gradients on a coarser k-mesh as a check (7 atoms, 2,160 k-points, spin-polarised): 1.9 min on 16 vCPUs (Intel Xeon).", "Our DFT code, r²SCAN single point (7 atoms, 980 k-points, spin-polarised): 73 s on 16 vCPUs (AMD EPYC).", "Together these used 2.1 vCPU-hours."]}}